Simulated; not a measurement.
{"formula": "MgSe", "space_group": "P6_3/mmc", "property": "infrared spectrum", "method": {"name": "r²SCAN, from the harmonic vibrations at Γ and the Born charges", "program": "dft", "known_error": "In our tests of r²SCAN on 200 measured infrared and Raman lines of 41 crystals, half of the frequencies were within 1.6% and nine in ten within 7%, soft ones worst, but no intensity was compared with a measurement."}, "notes": ["Only a few kinds of bond are examined in naming a mode's motion, so it may also stretch others.", "The lines are at their harmonic, transverse frequencies. Stability away from Γ wasn't calculated. Intensities are areas, averaged over directions and for a mole of the formula as it's written. A relative one has the largest as 100, and is null where symmetry forbids the line. Brackets give the direction of the field that is absorbed. Only the main shares of the kinetic energy are given.", "The remaining notes are on the crystal's structure and ground state.", "The gap in r²SCAN is typically 20 to 30% too narrow, by our tests."], "caution": "The crystal's structure or ground state is in some doubt; see the notes after the results.", "structure": {"cell": {"a": 3.846, "c": 6.416}, "sites": [["Mg", "2a", 0, 0, 0], ["Se", "2c", "1/3", "2/3", 0.25]], "relaxed_in": "r²SCAN", "starting_structure": "a calculated one from the Alexandria database"}, "values": {"infrared_active_lines": 2, "strongest_line_cm-1": 206, "its_intensity_km_per_mol": 576, "total_intensity_km_per_mol": 879, "highest_polar_longitudinal_frequency_cm-1": 321, "lines": [{"frequency_cm-1": 125, "symmetry": "E2g", "relative_intensity": null, "raman_active": true, "kinetic_energy": "Se 100%"}, {"frequency_cm-1": 156, "symmetry": "E2u", "relative_intensity": null, "raman_active": false, "kinetic_energy": "Mg 100%"}, {"frequency_cm-1": 177, "symmetry": "B1g", "relative_intensity": null, "raman_active": false, "kinetic_energy": "Se 100%"}, {"frequency_cm-1": 190, "symmetry": "A2u (∥ c)", "relative_intensity": 52, "raman_active": false, "kinetic_energy": "Mg 76%, Se 24%", "motion": "stretches Mg–Se"}, {"frequency_cm-1": 206, "symmetry": "E1u (⊥ c)", "relative_intensity": 100, "raman_active": false, "kinetic_energy": "Mg 76%, Se 24%", "motion": "stretches Mg–Se"}, {"frequency_cm-1": 374, "symmetry": "B2u", "relative_intensity": null, "raman_active": false, "kinetic_energy": "Mg 100%"}]}, "ground_state": {"method": "r²SCAN", "program": "dft", "energy_above_hull_meV_per_atom": 24, "magnetic_order": "none"}, "notes_on_the_results": {"notes": ["By symmetry, the optical modes are E2g, seen in Raman spectra alone; A2u + E1u, seen in infrared spectra alone; and B1g + B2u + E2u, seen in neither.", "The Born charges, as means over directions and each element's atoms, are 2.36 for Mg and −2.36 for Se.", "The remaining notes are on the crystal's structure and ground state.", "The crystal lies 24 meV per atom above another structure of this formula, one from the Materials Project in space group P6_3mc.", "Another structure of this formula, a measured one (COD 9008673) in space group Fm-3m, lies 12 meV per atom below the crystal."]}, "run_times": {"this_property": ["r²SCAN DFPT Γ-point phonons, permittivity and Born charges with their ground state (4 atoms, 144 k-points, 320-point k-mesh for the density and further k-points of its own for the field's response): 29 s on 4 vCPUs (Intel Xeon)."]}}